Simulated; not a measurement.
{"material": "GaN with In on 33.3% of the cation sites, stress-free", "series": ["GaN with 16 X on cation sites, in a cell of 48 formula units, stress-free: the element X changes", "GaN with n In on cation sites, in a cell of 48 formula units, stress-free: the number n changes"], "method": "Plane-wave PAW DFT in our DFT code, with static nuclei, in a neutral periodic cell of 48 formula units, Ga32In16N48. Structures were searched with the learned potential PET-MAD, which also proposed the steps, and relaxed on r²SCAN+rVV10's forces at the k-point (¼, ¼, ¼). Values in r²SCAN, PBEsol and LDA are each relaxed again in that functional, on its own lattice, and HSE06's are single points on the r²SCAN+rVV10 structures. Energies, gaps and charges are taken on four k-points that include Γ, after a search for lower electronic states, which also tries spin in the main method, and in the others if the gap is narrow. A gap is between the last filled and the first empty level there, a defect's included. The smooth cutoff is centred at 570 eV, or 510 eV in HSE06. The cell's size and c/a are free, and it keeps its hexagonal shape. The cations are in one fixed quasi-random arrangement. Coordinations are Hoppe's effective ones, with their weighted bond lengths. The dopants' and vacancies' sites aren't searched again in the reversed state, so it can differ in energy. Uniform reversal is a climbing elastic band on which the columns of atoms along c are held in step. The atoms are otherwise free. A barrier is its top over the starting state. That top wasn't tested for a second unstable direction, so a lower way may lie beside it. The polarisation is half the charge that a reversal moves along c, by Berry phases. Those phases, and the images' and the reversed state's energies, are at (¼, ¼, ¼). The steepest slope is the field along c at which the band's own path would run downhill throughout. Nothing is relaxed in a field, so it only estimates the intrinsic coercive field. Real films switch by nuclei and moving walls, at lower fields. The free path holds no atoms, and its barrier depends on the cell's size. It was searched with PET-MAD, on which its way between the saddles rests. The other methods have only the saddle that is highest in the main one.", "known_errors": ["The checks against measurements give mean differences, for r²SCAN+rVV10 unless another method is named. Our marks were set beforehand. A value's is in brackets, and changes between compositions or stresses have to be within 50% of their size, with 80% going the right way.", "The polarisation, against the remanent one of AlScN, AlBN, AlYN, AlGdN, GaScN and ZnMgO films: 7% off on 15 values (mark 10%); the changes are 37% off; 6 of 6 go the right way. This met our marks.", "The steepest slope of a uniform reversal's energy against its polarisation, in stress-free cells, against alloy films' coercive fields: 4.0 times as large on 9 values (mark 50%). This missed our marks. In clamped AlScN it's 6 times. Films switch by nuclei and moving walls.", "That slope's relative changes, against those of coercive fields: the changes are 39% off; 12 of 14 go the right way. This met our marks.", "Barriers have no measured values. Other dopants weren't checked, nor the effects of vacancies.", "VASP's r²SCAN+rVV10 differs by 1% on 6 barriers (of 228 meV per formula unit on average).", "In undoped crystals, on 24 barriers (of 409 meV per formula unit on average), the differences from the RPA are 3% for r²SCAN+rVV10, 4% for r²SCAN, 8% for PBEsol, 4% for LDA and 2% for HSE06.", "The free path is searched twice, the second time harder, and the lower sound one is kept. ", "Our DFT code warns that the Berry phases' mesh is coarse, but 2×2×4 k-points changed 7 polarisations by 0.2% at most.", "Another quasi-random arrangement of the dopants changed 12 uniform barriers by 4% on average, and 19 meV per formula unit at most."], "starting_state": {"r²SCAN+rVV10": {"a_A": 3.295, "c_A": 5.349, "c_over_a": 1.623, "mean_u": 0.3776, "least_and_most_buckling_of_a_column_A": [0.52, 0.75], "volume_per_cation_site_A3": 25.15, "by_element": {"Ga": {"coordination": 4.0, "bond_A": 1.96, "bader_charge_e": 1.66}, "In": {"coordination": 4.0, "bond_A": 2.13, "bader_charge_e": 1.56}, "N": {"coordination": 3.8, "bond_A": 1.999, "bader_charge_e": -1.62}}}, "gap_eV": {"r²SCAN+rVV10": 1.3, "HSE06": 2.11}}, "uniform_reversal": {"by the layered hexagonal structure": {"motion": "Each buckled layer flattens, and buckles the other way.", "barrier_meV_per_formula_unit": {"r²SCAN+rVV10": 419.7, "r²SCAN": 425.4, "PBEsol": 405.6, "LDA": 422.4, "HSE06": 428.8}, "polarisation_uC_per_cm2": {"r²SCAN+rVV10": 124.0, "r²SCAN": 123.3, "PBEsol": 123.9, "LDA": 126.5}, "steepest_slope_as_a_field_there_and_back_MV_per_cm": {"r²SCAN+rVV10": [35.8, 36.2], "r²SCAN": [35.1, 35.5], "PBEsol": [35.3, 35.6], "LDA": [36.9, 37.3]}, "reversed_state's_energy_meV_per_formula_unit": {"r²SCAN+rVV10": 0.2, "r²SCAN": 0.2, "PBEsol": 0.1, "LDA": 0.1}, "r²SCAN+rVV10": {"anions'_mean_travel_against_the_cations_A": 1.31, "effective_charge_of_an_anion_over_that_travel_e": -2.97, "images": {"charge_switched_uC_per_cm2": [0.0, 6.3, 16.1, 32.5, 57.8, 89.4, 124.5, 159.5, 191.2, 216.2, 232.2, 241.8, 247.9], "energy_meV_per_formula_unit": [0.0, 20.0, 74.9, 161.9, 276.2, 379.5, 420.7, 379.1, 274.8, 160.2, 74.0, 20.0, 0.2], "largest_force_left_eV_per_A": 0.06}}, "top": {"r²SCAN+rVV10": {"a_A": 3.438, "c_A": 4.826, "c_over_a": 1.404, "mean_u": 0.5004, "least_and_most_buckling_of_a_column_A": [-0.01, 0.0], "volume_per_cation_site_A3": 24.7, "by_element": {"Ga": {"coordination": 3.5, "bond_A": 1.953, "bader_charge_e": 1.68}, "In": {"coordination": 4.2, "bond_A": 2.16, "bader_charge_e": 1.63}, "N": {"coordination": 3.5, "bond_A": 2.002, "bader_charge_e": -1.66}}}, "gap_eV": {"r²SCAN+rVV10": 1.16, "HSE06": 1.94}}}}, "lowest_free_path_found": {"search": "PET-MAD relaxed 10 paths, towards 1 reversed state. The one that was kept, by its r²SCAN+rVV10 top, began as the route by the layered hexagonal structure, taken by single columns. It has 18 high summits in PET-MAD, of which r²SCAN+rVV10 refined 1.", "barrier_meV_per_formula_unit": {"r²SCAN+rVV10": 112.9, "r²SCAN": 106.7, "PBEsol": 105.4, "LDA": 113.0, "HSE06": 104.0}, "r²SCAN+rVV10": {"barrier_eV_per_cell": 5.42, "barrier_over_the_lowest_uniform_one": 0.27, "columns_at_the_top": {"under a fifth of the way": 8, "on their way": 1, "over four fifths of the way": 15}}, "top": {"r²SCAN+rVV10": {"a_A": 3.311, "c_A": 5.425, "c_over_a": 1.639, "mean_u": 0.5415, "least_and_most_buckling_of_a_column_A": [-0.75, 0.78], "volume_per_cation_site_A3": 25.75, "by_element": {"Ga": {"coordination": 3.9, "bond_A": 1.955, "bader_charge_e": 1.66}, "In": {"coordination": 4.0, "bond_A": 2.132, "bader_charge_e": 1.56}, "N": {"coordination": 3.7, "bond_A": 1.995, "bader_charge_e": -1.63}}}, "gap_eV": {"r²SCAN+rVV10": 1.18, "HSE06": 1.99}}}, "changes": {"from": "GaN, stress-free", "the barrier to uniform reversal by the layered hexagonal structure, in meV per formula unit": {"r²SCAN+rVV10": -70.5, "r²SCAN": -70.0, "PBEsol": -62.5, "LDA": -64.6, "HSE06": -60.9, "methods_agree_on_the_sign": "yes"}, "the barrier on the lowest free path found, in meV per formula unit": {"r²SCAN+rVV10": -13.3, "r²SCAN": -13.3, "PBEsol": -13.1, "LDA": -13.6, "HSE06": -12.4, "methods_agree_on_the_sign": "yes"}, "the polarisation that reverses by the layered hexagonal structure, in μC/cm²": {"r²SCAN+rVV10": -10.2, "r²SCAN": -10.2, "PBEsol": -9.8, "LDA": -10.1, "methods_agree_on_the_sign": "yes"}}, "r²SCAN+rVV10_structure_at_the_top_by_the_layered_hexagonal_structure": {"cell_A": [[10.314, 0.0, 0.0], [0.0, 11.909, 0.0], [0.0, 0.0, 9.652]], "fractional_positions": {"Ga": "0.9991 0.0127 0.9746; 0.1618 0.2482 0.9674; 0.9987 0.1622 0.2321; 0.9935 0.0040 0.4643; 0.1600 0.2489 0.4714; 0.9943 0.1678 0.7071; 0.1564 0.4130 0.7137; 0.9970 0.6736 0.2169; 0.1582 0.9237 0.2224; 0.9912 0.4984 0.4735; 0.9927 0.6661 0.7167; 0.1579 0.9216 0.7166; 0.3333 0.1667 0.2233; 0.5016 0.4099 0.2237; 0.5076 0.2475 0.4704; 0.3346 0.4971 0.9677; 0.5033 0.7425 0.9582; 0.5040 0.9227 0.2223; 0.5106 0.7518 0.4785; 0.5076 0.9124 0.7149; 0.8358 0.2480 0.9726; 0.6693 0.1625 0.2278; 0.6724 0.9991 0.4746; 0.8313 0.2475 0.4679; 0.6758 0.1634 0.7168; 0.8340 0.4131 0.7134; 0.6650 0.4997 0.9687; 0.8346 0.9212 0.2245; 0.6718 0.4997 0.4705; 0.8319 0.7518 0.4761; 0.6756 0.6675 0.7147; 0.8389 0.9208 0.7139", "In": "0.1640 0.4113 0.2216; 0.9980 0.4926 0.9626; 0.1648 0.7557 0.9680; 0.1579 0.7529 0.4679; 0.3343 0.9972 0.9699; 0.5032 0.2537 0.9728; 0.3376 0.0011 0.4685; 0.3300 0.1664 0.7174; 0.5072 0.4168 0.7171; 0.3364 0.6698 0.2205; 0.3341 0.4939 0.4697; 0.3313 0.6690 0.7163; 0.6689 0.9996 0.9667; 0.8308 0.4126 0.2230; 0.8312 0.7549 0.9635; 0.6677 0.6697 0.2232", "N": "0.9919 0.0041 0.2253; 0.1639 0.2328 0.2291; 0.9960 0.1661 0.4762; 0.1485 0.4115 0.4627; 0.0013 0.0046 0.7140; 0.1510 0.2538 0.7106; 0.9984 0.1734 0.9635; 0.1785 0.4081 0.9736; 0.9967 0.5163 0.2203; 0.1546 0.7559 0.2200; 0.9848 0.6586 0.4926; 0.1536 0.9281 0.4433; 0.9967 0.4955 0.7171; 0.1522 0.7615 0.7162; 0.9984 0.6633 0.9420; 0.1521 0.9289 0.9962; 0.3407 0.0024 0.2223; 0.4997 0.2469 0.2230; 0.3348 0.1820 0.4721; 0.5167 0.4088 0.4776; 0.3292 0.9846 0.7164; 0.5168 0.2389 0.7195; 0.3224 0.1728 0.9690; 0.5003 0.4294 0.9626; 0.3455 0.4923 0.2233; 0.5015 0.7683 0.2217; 0.3456 0.6746 0.4709; 0.5161 0.9131 0.4925; 0.3172 0.4906 0.7147; 0.5162 0.7480 0.7153; 0.3413 0.6602 0.9664; 0.5023 0.9013 0.9451; 0.6675 0.9974 0.2257; 0.8370 0.2372 0.2342; 0.6674 0.1621 0.4553; 0.8317 0.4132 0.4709; 0.6739 0.0027 0.7160; 0.8313 0.2493 0.7067; 0.6793 0.1716 0.9894; 0.8183 0.4071 0.9657; 0.6539 0.4942 0.2249; 0.8449 0.7608 0.2272; 0.6705 0.6653 0.4664; 0.8346 0.9170 0.4761; 0.6843 0.5082 0.7145; 0.8310 0.7565 0.7132; 0.6602 0.6595 0.9717; 0.8490 0.9267 0.9629"}}, "run_times": ["one route's r²SCAN+rVV10 relaxations and elastic bands in our DFT code, with starts and steps from PET-MAD (96 atoms): 955 s on 4 vCPUs (AMD EPYC).", "a search for paths with PET-MAD, and its r²SCAN+rVV10 saddles in our DFT code (96 atoms): 2,456 s on 8 vCPUs (AMD EPYC).", "a search for paths with PET-MAD, and its r²SCAN+rVV10 saddles in our DFT code (96 atoms): 4,752 s on 16 vCPUs (AMD EPYC).", "r²SCAN+rVV10 single points in our DFT code, with a search for lower electronic states and Bader charges (96 atoms): 396 s on 8 vCPUs (AMD EPYC).", "the phases, bands and saddle relaxed again in r²SCAN, in our DFT code, with steps from PET-MAD (96 atoms): 1,105 s on 4 vCPUs (AMD EPYC).", "r²SCAN single points in our DFT code, with a search for lower electronic states (96 atoms): 77 s on 8 vCPUs (AMD EPYC).", "the phases, bands and saddle relaxed again in PBEsol, in our DFT code, with steps from PET-MAD (96 atoms): 602 s on 4 vCPUs (AMD EPYC).", "PBEsol single points in our DFT code, with a search for lower electronic states (96 atoms): 87 s on 8 vCPUs (AMD EPYC).", "the phases, bands and saddle relaxed again in LDA, in our DFT code, with steps from PET-MAD (96 atoms): 482 s on 4 vCPUs (AMD EPYC).", "LDA single points in our DFT code, with a search for lower electronic states (96 atoms): 65 s on 8 vCPUs (AMD EPYC).", "HSE06 single points in our DFT code, with a search for lower electronic states (96 atoms): 156 s on one H200.", "r²SCAN+rVV10 single points in our DFT code, with a search for lower electronic states and Berry phases (96 atoms): 199 s on 8 vCPUs (AMD EPYC).", "r²SCAN single points in our DFT code, with a search for lower electronic states and Berry phases (96 atoms): 137 s on 8 vCPUs (AMD EPYC).", "PBEsol single points in our DFT code, with a search for lower electronic states and Berry phases (96 atoms): 110 s on 8 vCPUs (AMD EPYC).", "LDA single points in our DFT code, with a search for lower electronic states and Berry phases (96 atoms): 91 s on 8 vCPUs (AMD EPYC)."]}